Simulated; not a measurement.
{"formula": "CuNi3Pd2Te8", "space_group": "R3m", "property": "magnetic ground state among collinear orders", "method": {"name": "r²SCAN", "program": "dft", "known_error": "On metals of V to Ni other than oxides and halides in our tests, it told rightly whether a magnet has a net moment or is an antiferromagnet in 82 of 96, made strong magnets' net moments 14% too large on average, and gave moments to 13 of 22 that have no magnetic order. Its competing phases and elements may have used any of our builds. Put on one zero, their energies agreed within 0.13 meV per atom in nine of ten, but about one magnetic run in fifty ended in another state."}, "notes": ["The moments are spins alone, and a site's is that within a sphere whose radius is about 0.4 of its atom's shortest bond.", "The values with spin–orbit coupling rest on a further run, with no atom moved and the spins started along c. All the others leave it out.", "Moments that are too large can reverse the polarisation's sign, as they do in iron.", "In our tests r²SCAN made most magnetic metals' net moments too large, a few by over half. A weak moment can be several times too large, and even a large one may not be real."], "caution": "Some of these results are doubtful; see the notes after them.", "structure": {"cell": {"a": 7.691, "c": 19.213}, "sites": [["Cu", "3a", 0, 0, 0], ["Ni", "9b", 0.1666, 0.8334, 0.2064], ["Pd", "3a", 0, 0, 0.373], ["Pd", "3a", 0, 0, 0.7456], ["Te", "3a", 0, 0, 0.1337], ["Te", "3a", 0, 0, 0.6096], ["Te", "9b", 0.1523, 0.8477, 0.4639], ["Te", "9b", 0.1778, 0.8222, 0.9496]], "relaxed_in": "r²SCAN", "starting_structure": "a calculated one from the Alexandria database"}, "values": {"magnetic_order": "ferrimagnetic", "kind_of_order_is_decided_in_this_method": false, "net_moment_μB_per_formula_unit": 0.29, "magnetisation_T": 0.01, "site_moments_μB": {"Ni": [0.24, -0.21]}, "spin_polarisation_at_fermi_level_percent": -4, "with_spin_orbit": {"sizes_of_spin_moments_μB": {"Ni": 0.14}, "net_spin_moment_μB_per_formula_unit": 0.18}, "without_it_on_the_same_k_points": {"sizes_of_spin_moments_μB": {"Ni": 0.15}, "net_spin_moment_μB_per_formula_unit": 0.23}, "list_of_orders": [{"order": "parallel spins (0.4 μB on Ni)", "energy_meV_per_magnetic_atom": 0}, {"order": "the ground state's order (spins opposed in 2/3 of the Ni–Ni pairs at 3.85 Å)", "energy_meV_per_magnetic_atom": 3.0}, {"order": "no moments", "energy_meV_per_magnetic_atom": 4.8}, {"order": "another order (0.3 μB on only 1/3 of the Ni)", "energy_meV_per_magnetic_atom": 7.4}]}, "ground_state": {"method": "r²SCAN", "program": "dft", "energy_above_hull_meV_per_atom": 12}, "notes_on_the_results": {"notes": ["By their coarse meshes of k-points, the list's energies can be several meV off.", "The polarisation is averaged over about 0.1 eV, and is negative since it favours the minority spin.", "The magnetic order is undecided, since the lowest states are too close to rank with confidence. One of them has a net moment of 0.6 μB per formula unit, and the values are for another. Spins are opposed in 2/3 of the Ni–Ni pairs at 3.85 Å. DFT often gives a metal weak moments that the real one lacks, so this one's may not be real.", "This is the lowest state found from eight collinear starts. The list's distances and energies, per Ni, are from rougher runs with fewer k-points, on the structure relaxed from parallel spins. With the full k-points, and relaxed only where that promised a gain, this state lies 0.8 meV per Ni below parallel spins. Relaxing this order promised next to no gain, so its structure is the one to which the parallel start relaxed."]}}